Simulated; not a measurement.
{"formula": "Ta4BS5", "space_group": "C2/m", "property": "orbital make-up of the electronic states", "method": {"name": "r²SCAN, with Löwdin's projections of the states", "program": "our DFT code", "known_error": "In our tests on 61 crystals, our DFT code and VASP agreed within 0.05 eV on a centre and 1 point on a share nine times in ten, but another choice of orbitals often changes a share by 10 to 60% of itself, and typically moves a centre by 0.1 eV, or by 0.3 for an early metal's d and 0.7 for a metal's p."}, "notes": ["Our DFT code projects the states on free atoms' orbitals, made orthogonal by Löwdin's method, and our own script averages over energy, so counts and shares are approximate.", "A shell's centre is the mean energy of the middle 80% of its filled states, over all its element's atoms, and its marks are the means around their 10% and 90% points. Its count includes its share of the bonds, so a formally empty shell has one too.", "Energies are from the Fermi level, and states are counted down to −17 eV. A shell may have gaps between its marks, so its centre is a mean and needn't be a level. Weight in a distant band can pull a mark far out, and the centre too.", "Densities of states are of both spins, and are converged to about 5%, except beside narrow peaks and in dips. Those at the Fermi level are averaged over about 0.1 eV, so beside a steep edge they take in its tail.", "The rest of the states lies in shells that aren't named, such as most elements' outer s, or in no orbital, as between the atoms. Most metals' empty p shells aren't projected on, so their neighbours' counts and shares take in part of that weight.", "These states are calculated without spin–orbit coupling, which would split Ta 5d."], "structure": {"cell": {"a": 15.341, "b": 3.386, "c": 6.941, "beta": 103.11}, "sites": [["Ta", "4i", 0.1438, 0, 0.0763], ["Ta", "4i", 0.499, 0, 0.2156], ["B", "2a", 0, 0, 0], ["S", "2c", 0, 0, 0.5], ["S", "4i", 0.3289, 0, 0.1643], ["S", "4i", 0.3371, 0, 0.6639]], "relaxed_in": "r²SCAN", "starting_structure": "a calculated one from the Alexandria database"}, "values": {"filled_shells": {"Ta 5d": {"electrons_per_atom": 3.8, "centre_eV": null, "lower_mark_eV": null, "upper_mark_eV": -0.9}, "B 2p": {"electrons_per_atom": 2.6, "centre_eV": -4.09, "lower_mark_eV": -6.5, "upper_mark_eV": -2.7}, "S 3p": {"electrons_per_atom": 4.5, "centre_eV": -4.19, "lower_mark_eV": -6.3, "upper_mark_eV": -2.0}}, "states_at_the_fermi_level_per_eV_per_atom": 0.2, "mean_states_per_eV_per_atom_in_ranges_from_the_fermi_level": {"−1.5 to 0 eV": 0.25, "−0.3 to 0 eV": 0.2, "0 to 0.3 eV": 0.2, "0 to 1.5 eV": 0.36}, "shares_at_the_fermi_level_percent": {"Ta 5d": 74, "S 3p": 19, "B 2p": 1, "the rest": 6}, "states_at_the_fermi_level_per_eV_per_atom_of_its_element": {"Ta 5d": 0.36, "B 2p": 0.026, "S 3p": 0.075}}, "ground_state": {"method": "r²SCAN", "program": "our DFT code", "energy_above_hull_meV_per_atom": 18, "magnetic_order": "none"}, "notes_on_the_results": {"notes": ["Part of Ta 5d lies far down, among the s bands, which pull its lower mark down to −9.3 eV, and can pull its centre too, which comes out at −4.01 eV, so neither is given as a value.", "Within 1.5 eV of the Fermi level the density of states, per eV and atom and averaged over about 0.1 eV, is highest (0.94) at +1.40 eV. Within 1.5 eV of the Fermi level it is lowest (0.16) at −0.55 eV."]}, "run_times": {"this_property": ["Our DFT code, r²SCAN single point with density of states (10 atoms, 726 k-points, 4,000-point k-mesh for the density of states): 59 s on 16 vCPUs (AMD EPYC)."]}}